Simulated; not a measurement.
{"formula": "BeO", "space_group": "P6_3mc", "property": "the elastic constants, and the bulk, shear and Young's moduli", "method": {"name": "small strains, starting from the crystal as relaxed in revTPSS", "program": "VASP 6.6.1", "run_in": "revTPSS", "as_run": ["VASP strained the relaxed crystal, in revTPSS."], "in_general": "The cell is strained slightly along each independent direction, its atoms are relaxed, and the elastic constants are read from the stresses, in the ground state's own method and magnetic order. The moduli are Hill's means for a dense polycrystal at 0 K. They say how a perfect crystal gives at first, and nothing of when it yields or breaks. Our DFT code, VASP or ABINIT gives the forces and stresses, and our own scripts fit the constants to them. Outside our DFT code they also relax the atoms, and they correct VASP's stress for its cutoff."}, "notes": ["VASP strained the relaxed crystal, in revTPSS."], "values": {"bulk_modulus_in_GPa": 213, "shear_modulus_in_GPa": 155, "Young's_modulus_in_GPa": 374}, "structure": {"cell": {"a": 2.705, "c": 4.395}, "sites": [["Be", "2b", "1/3", "2/3", 0], ["O", "2b", "1/3", "2/3", 0.3776]], "relaxed_in": "revTPSS", "starting_structure": "a measured one from the Crystallography Open Database"}, "notes_on_the_results": {"notes": ["Elastic constants in GPa (atoms relaxed under strains of about 1%, x along a and y in the plane of a and b): C₁₁ = 433, C₁₂ = 118, C₁₃ = 84.9, C₃₃ = 472, C₄₄ = 136.", "A polycrystal, by Hill's mean: bulk modulus 213 GPa, shear modulus 155 GPa, Young's modulus 374 GPa, Poisson's ratio 0.21."]}, "run_times": {"this_calculation": ["The learned potential PET-OMat, finite-difference Hessian to precondition DFT's relaxation, 4 runs (4 atoms): 12 to 14 s each on 4 vCPUs (AMD EPYC), summing to 52 s.", "VASP, revTPSS relaxation in a fixed cell for the elastic constants, 4 runs (4 atoms, 847 k-points): from 29 s (2 steps) to 73 s (3 steps) on 4 vCPUs (AMD EPYC), summing to 3.4 min.", "Together these used 17 vCPU-minutes."]}}